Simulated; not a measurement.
{"formula": "VGeAs", "space_group": "P4/nmm", "property": "optical response and colour of a metal", "method": {"name": "r²SCAN", "program": "dft", "known_error": "In our tests on 21 metals, its reflectance near 633 nm missed the measured one by 4 percentage points in the median, but by 19 to 28 in copper, TiN and AuAl₂, and in an earlier test by 38 in VN."}, "notes": ["The spectrum is that of independent particles, without local fields or spin–orbit coupling. The free electrons' damping isn't calculated, but taken as 0.1 eV. The transitions between bands are smeared by 0.1 eV, and their lifetimes, which would smooth peaks and dips, are left out.", "A reflectance is a flat surface's at normal incidence, and the colour is that of its mirror reflection in daylight. They and ε are means over polarisations. The film is free-standing and has that mean ε, and the sunlight is AM1.5G. The sphere is far smaller than the wavelength, and a value for a range is a mean over photon energy.", "The lowest plasmon is taken as the first energy at which ε₁ rises through zero with an ε₂ under 2, or under 5 if that zero is sharp. The strongest peak of energy loss can lie far higher. Over 8 eV ε₁ often grazes zero, so the plasmon can be many eV wide, and another zero could have counted. Its energy hasn't been tested against measurement."], "values": {"unscreened_plasma_energy_of_free_electrons_eV": 1.86, "least_unscreened_plasma_energy_over_polarisations_eV": 1.8, "polarisation_of_plasmon_and_onset": "none, as they are those of the mean ε", "lowest_plasmon_eV": 20.1, "interband_onset_eV": null, "reflectance_percent": {"450 nm": 52, "550 nm": 53, "633 nm": 52, "650 nm": 53}, "permittivity_at_633_nm": {"ε1": 22, "ε2": 24}, "interband_ε2": {"0.5 eV": 24, "0.75 eV": 18, "1 eV": 15, "1.25 eV": 16, "1.5 eV": 17, "2 eV": 24, "3 eV": 31, "5 eV": 17}, "colour_CIELAB": {"L*": 77, "a*": 1, "b*": 0, "C*": 1}, "sunlight_absorbed_by_an_opaque_piece_percent": 49, "daylight_through_a_10_nm_film_percent": 16, "width_of_hyperbolic_range_eV": 0.0, "absorption_of_a_small_sphere_in_water_um2_per_um3": {"400 to 700 nm": 5.8, "700 to 1350 nm": 2.2}, "mean_interband_ε2_from_800_to_2500_nm": 18}, "structure": {"origin_choice": 2, "cell": {"a": 3.482, "c": 7.522}, "sites": [["V", "2c", 0.25, 0.25, 0.2606], ["Ge", "2a", 0.75, 0.25, 0], ["As", "2c", 0.25, 0.25, 0.6091]], "relaxed_in": "r²SCAN", "starting_structure": "a calculated one from the Alexandria database"}, "ground_state": {"method": "r²SCAN", "program": "dft", "energy_above_hull_meV_per_atom": 164, "magnetic_order": "none"}, "notes_on_the_results": {"notes": ["The free electrons' plasma energy is 1.86 eV (1.9 across c and 1.8 along c). The mean ε₁ first rises through zero at 0.25 eV, but with an ε₂ of 32 that is too damped to count as a plasmon. The lowest zero that is sharp, or has little loss, is the plasmon at 20.10 eV.", "Up to 8 eV, the mean ε₂ of the transitions between bands has local peaks of 24 at 0.5 eV, 25 at 2.2 eV and 36 at 3.2 eV. It is already over 1 at 0.3 eV, the lowest energy that is looked at, so no onset is given. A clear window, in which it stays under 1 just above the plasmon, is looked for only where the plasmon lies under 5 eV.", "At 633 nm, depending on the polarisation, it reflects 51% across c and 56% along c, a contrast of 5 points.", "The absorption of a small sphere of it in water has no strong, clear peak between 0.5 and 5 eV, but rises to 27 μm² per μm³ by 5 eV. The sphere's plasmon needs ε₁ near −3.5 and a small ε₂.", "From 3.43 eV to 3.77 eV, ε₁ is negative for one polarisation and positive for another, and that is the widest of several such stretches. But to count as hyperbolic it has to be larger in size than ε₂ in both, and no such range is 0.05 eV wide. Within that stretch it comes nearest at 3.64 eV, where ε is −0.98 + 28i across c and 3.4 + 22i along c."]}, "run_times": {"this_property": ["r²SCAN single point with independent-particle optics (6 atoms, 648 k-points, 324-point k-mesh for the optics, 82 bands, k·p interpolation between the k-points): 55 s on 4 vCPUs (Intel Xeon)."]}}